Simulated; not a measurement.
{"formula": "Al5C3N", "space_group": "P6_3/mmc", "property": "point defect", "of": {"defect": "O on N's site"}, "method": {"name": "HSE06 supercell at one k-point, with the atoms held where r²SCAN left them after a search in PBEsol, and corrected for its size", "program": "VASP 6.6.1, with our DFT code for the band gap and the permittivities, and pydefect 0.10.1 for the correction", "known_error": "Twenty donors' levels were 0.13 eV from measured ones on average, but the eight deeper than 0.1 eV were 0.3 off and the worst 1.2."}, "notes": ["Charges from +1 to −1 were calculated, in a supercell of 126 atoms whose images lie 8.8 Å apart. There, at one mean-value k-point, away from Γ, VASP relaxed nine defect structures with PBEsol, and then, with r²SCAN, the best at each charge that the defect held. A relaxation stops, often at its first step in the second functional, once it is predicted to gain under 4 meV more in the first or 8 meV in the second, and that gain is counted. One that runs out of steps may have up to 50 meV left. The size correction (after Kumagai and Oba) uses a static permittivity of 14 to 25 by axis.", "The remaining notes are on the crystal's structure and ground state.", "A measured crystal that otherwise matches it is reported with a distortion to a lower symmetry, which the calculated one lacks.", "The gap in r²SCAN is typically 20 to 30% too narrow, by our tests."], "caution": "Some of these results are doubtful; see the notes after them.", "structure": {"cell": {"a": 3.328, "c": 20.806}, "sites": [["Al", "2c", "1/3", "2/3", 0.25], ["Al", "4e", 0, 0, 0.1541], ["Al", "4f", "1/3", "2/3", 0.0479], ["C", "2a", 0, 0, 0], ["C", "4f", "1/3", "2/3", 0.14], ["N", "2b", 0, 0, 0.25]], "relaxed_in": "r²SCAN", "starting_structure": "a measured one from the Crystallography Open Database"}, "values": {"stable_charges": null, "transition_levels": null}, "ground_state": {"method": "r²SCAN", "program": "our DFT code", "energy_above_hull_meV_per_atom": 47, "magnetic_order": "none"}, "notes_on_the_results": {"notes": ["VASP then ran HSE06 on two of the defect's structures and on the perfect cell, with the atoms held. Those are the states that were stable in r²SCAN or might become so, and the hybrid hasn't tested any other charge. The valence-band top is the perfect cell's highest level, moved by r²SCAN's step from its k-point to the true top, and the gap of 2.3 eV is HSE06's by our DFT code.", "Its levels in HSE06 aren't settled, since not every run finished soundly.", "Counting from the valence-band top, the study from r²SCAN's energies, in the same gap, has (+1/0) shallow, about 0.017 eV from the conduction-band bottom by a hydrogen-like model.", "These further numbers aren't settled. HSE06 has only a state at a charge of +1, and so no level.", "The remaining notes are on the crystal's structure and ground state.", "The crystal's relaxation began in space group P6_3mc with 18 atoms in the primitive cell, and ended within 0.03 Å of the higher symmetry of space group P6_3/mmc."]}, "run_times": {"this_property": ["Our DFT code, r²SCAN single point (18 atoms, 98 k-points): 6 s on 4 vCPUs (AMD EPYC).", "Our DFT code, HSE06 single point with band energies (18 atoms, 98 k-points, bands at 1 k-point): 44 s on 16 vCPUs (AMD EPYC).", "Our DFT code, r²SCAN single point with band energies (18 atoms, 162 k-points, bands at 4 k-points): 10 s on 4 vCPUs (AMD EPYC).", "Our DFT code, r²SCAN DFPT Γ-point phonons, permittivity and Born charges with their ground state (18 atoms, 128 k-points, further k-points of its own for the field's response): 25 s on 16 vCPUs (AMD EPYC).", "pydefect, finite-size charge corrections, 10 runs: 2 s each on 4 vCPUs (Intel Xeon), summing to 20 s.", "Its runs, timed or not, include those on the perfect crystal, and the semilocal search for the defect's structures."]}}